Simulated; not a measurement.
{"formula": "SnO", "space_group": "P4/nmm", "property": "a dopant's or impurity's charge states, levels and formation energy", "of": {"defect": "interstitial Li"}, "series": ["Guests between the atoms in SnO (P4/nmm)", "Li between the atoms in different crystals"], "results": {"r²SCAN+rVV10": {"method": {"name": "r²SCAN+rVV10 supercell at one k-point, searched from several starting structures in PBEsol, corrected for its size, and set against HSE06's band edges, with the energies of the states that are stable or nearly so from a larger supercell of 100 atoms at four k-points", "program": "VASP 6.6.1 for the supercells and the alignment of the band edges, and our DFT code for the host's permittivities, gap in HSE06 and competing phases, with our own scripts for the search, the relaxations and the size correction", "known_error": "As it's run here, against 10 measured levels of interstitials (all in Si or Ge), this method was 0.08 eV off on average, or 7% of the gap (18% at worst), where guessing mid-gap is 27% off. Any that it didn't find in the gap (2) count as at its edge. That passed our mark. For impurities of all sorts it missed our pass mark in Ge, since it lacked over a fifth of the levels and it often mistook the change from one guest to another: 29 levels were 24% of the gap off on average, and mostly too high. The tests of the method as it's run here weren't blind: the calculation, and our rules for which values count, were refined after results on those cases had been seen, though nothing was fitted to them. Formation energies were checked only for 8 interstitial 3d metals in Si, and were 0.43 eV (16%) from measured ones on average, and mostly too low.", "formation_energies": "They are VASP's, all lowered by 0.01 eV, which is our DFT code's difference from it on single points at a charge of +1, each with its own elements. That is because VASP's PAW files here are lighter."}, "values": {"host_band_gap_in_HSE06_eV": 0.27, "stable_charges": [1, 0], "transition_levels": [{"charges": "+1/0", "rests_on": "a hydrogen-like model with r²SCAN's band mass", "above_valence_band_eV": 0.26, "below_conduction_band_eV": 0.01, "kind": "shallow donor"}], "formation_energy_with_fermi_level_at_valence_band_top_eV": {"+1": 1.83, "0": 2.09}, "formation_energy_with_fermi_level_in_mid_gap_eV": 1.96, "growth_for_these_energies": {"favours_the_defect": "most", "chemical_potentials_from_elements_at_0_K_eV": {"Li": -1.95}, "in_equilibrium_with": ["the phases into which the crystal would decompose, in its place", "elemental Sn", "solid SnO₂ from the Materials Project", "solid Li₂SnO₃"]}}, "bader_charges": {"method": "Bader's partition of r²SCAN+rVV10's density in our DFT code, on VASP's structures and spins, in units of e. They are usually much smaller than formal charges.", "by_the_cell's_charge": {"+1": {"guest": 0.87, "nearest_neighbours": [{"element": "Sn", "count": 1, "mean_charge": 1.26, "in_the_perfect_crystal": 1.33}, {"element": "O", "count": 4, "mean_charge": -1.35, "in_the_perfect_crystal": -1.33}]}}}, "second_code": {"method": "Our DFT code repeated the stable states in r²SCAN+rVV10 as single points on VASP's structures and spins, with its own PAW files and its own energies of the elements. It then searched each for a lower electronic state, with the spin free and the atoms held. The structures, the band edges, any change in a larger supercell and any hydrogen-like estimate are taken from the first calculation, so those aren't checked.", "formation_energy_from_the_elements_in_mid_gap": {"VASP_eV": 0.02, "dft_eV": 0.01}, "search_by_charge": {"+1": "It found no state more than 0.05 eV lower."}}}, "HSE06": {"method": {"name": "HSE06 supercell at one k-point, with the atoms relaxed from where r²SCAN+rVV10 left them after a search in PBEsol, and corrected for its size, with r²SCAN+rVV10's changes of energy in a larger supercell of 100 atoms at four k-points", "program": "Our DFT code, after the semilocal runs in VASP 6.6.1, with our own scripts for the search, the relaxations and the size correction", "known_error": "As it's run here, against 9 measured levels of interstitials (all in Si or Ge), this method was 0.13 eV off on average, or 12% of the gap (28% at worst), where guessing mid-gap is 26% off. Any that it didn't find in the gap (2) count as at its edge. That missed our pass mark, since it lacked over a fifth of the levels. It gave no value for 1 more. For impurities of all sorts it missed our pass mark in Ge, since it lacked over a fifth of the levels and it often mistook the change from one guest to another: 30 levels were 24% of the gap off on average, and mostly too high. The tests of the method as it's run here weren't blind: the calculation, and our rules for which values count, were refined after results on those cases had been seen, though nothing was fitted to them."}, "values": {"host_band_gap_eV": 0.33, "stable_charges": [1, 0], "transition_levels": [{"charges": "+1/0", "rests_on": "a hydrogen-like model with r²SCAN's band mass", "above_valence_band_eV": 0.32, "below_conduction_band_eV": 0.01, "kind": "shallow donor"}]}}, "DD-RSH-CAM": {"method": {"name": "DD-RSH-CAM supercell at one k-point, with the atoms relaxed from where r²SCAN+rVV10 left them after a search in PBEsol, and corrected for its size, with r²SCAN+rVV10's changes of energy in a larger supercell of 100 atoms at four k-points", "program": "Our DFT code, after the semilocal runs in VASP 6.6.1, with our own scripts for the search, the relaxations and the size correction", "known_error": "As it's run here, against 9 measured levels of interstitials (all in Si or Ge), this method was 0.23 eV off on average, or 20% of the gap (54% at worst), and mostly too high, where guessing mid-gap is 26% off. Any that it didn't find in the gap (2) count as at its edge. That missed our pass mark, since it lacked over a fifth of the levels. It gave no value for 1 more. For impurities of all sorts it missed our pass mark in Ge, since it lacked over a fifth of the levels and it often mistook the change from one guest to another: 30 levels were 23% of the gap off on average, and mostly too high. The tests of the method as it's run here weren't blind: the calculation, and our rules for which values count, were refined after results on those cases had been seen, though nothing was fitted to them."}, "values": {"host_band_gap_eV": 0.56, "stable_charges": [1, 0], "transition_levels": [{"charges": "+1/0", "rests_on": "a hydrogen-like model with r²SCAN's band mass", "above_valence_band_eV": 0.55, "below_conduction_band_eV": 0.01, "kind": "shallow donor"}]}}}, "agreement": "The functionals r²SCAN+rVV10, HSE06 and DD-RSH-CAM agree that this defect can turn positive (a donor level), and that it is stable at a charge of +1 and 0. A level counts here however deep it is, and needn't dope the crystal. The one level that can be compared is (+1/0): r²SCAN+rVV10, HSE06 and DD-RSH-CAM make it shallow by the same hydrogen-like model, and differ by 2% of the gap. These results aren't independent: the hybrids start from r²SCAN+rVV10's structures and spins, or from each other's, and try no other charge, and r²SCAN+rVV10 takes HSE06's band edges.", "formation_energy_from_the_elements_in_mid_gap": {"about": "The guest comes from its element at 0 K, and any atom that it replaces returns to its own, so no compound limits their chemical potentials. The Fermi level is in the middle of HSE06's gap, and each method has its own lowest charge there. The elements have r²SCAN's structures and magnetic orders in each method, but for weak moments and moves worth under 0.05 eV, and any change that r²SCAN found in a larger supercell is added in each. Unless it's noted otherwise, the r²SCAN and rev-vdW-DF2 values are VASP's, shifted by our DFT code's difference from it on single points in r²SCAN. The HSE06 value comes from the same code and supercells as its levels, with no dispersion forces. The rev-vdW-DF2 value comes from single points in VASP on r²SCAN's structures and spins, at each charge within 0.5 eV of the lowest in r²SCAN. HSE06's and rev-vdW-DF2's formation energies haven't been checked against measurements.", "r²SCAN+rVV10": {"program": "VASP, shifted towards our DFT code", "charge": 1, "energy_eV": 0.01}, "HSE06": {"program": "our DFT code", "charge": 1, "energy_eV": 0.11, "by_charge_with_fermi_level_at_valence_band_top_eV": {"+1": -0.06}}, "rev-vdW-DF2": {"program": "VASP, shifted towards our DFT code", "charge": 1, "energy_eV": 0.07}, "agreement": {"on_the_sign": "too near zero to tell", "spread_eV": 0.1}}, "explaining_quantities": {"about": "These are for the first supercell, and the charges that came out stable, except those whose energy is only an estimate. Each functional relaxes from the last one's structure, and stops once it's predicted to gain under 8 meV more (16 in r²SCAN, after its first step), so distances may be a few hundredths of an Å off its own minimum, or still the last one's. One k-point can split bonds that should be equal, by as much as 6% for a soft centre in a narrow gap, and so a splitting of that size doesn't show a real distortion. A guest's move off its site may be false too. Orbitals are Kohn–Sham ones at the supercell's one k-point, which misses the band edges, and count from that functional's own valence-band top with no correction for the cell's charge, so they aren't transition levels. The nearest atoms needn't all be bonded.", "host_band_edges_on_r²SCAN+rVV10's_structure_with_the_mean_potentials_aligned": {"r²SCAN+rVV10": {"valence_band_top_eV": 0.0, "conduction_band_bottom_eV": 0.03}, "HSE06": {"valence_band_top_eV": -0.16, "conduction_band_bottom_eV": 0.11}}, "host_static_permittivity_in_r²SCAN_principal_values": [12.6, 22.2, 22.2], "r²SCAN+rVV10": {"moments_and_shares": "within VASP's atomic spheres", "by_charge": {"+1": {"no_atom_moved_in_this_functional": true, "nearest_atoms_Å": {"O": [2.14, 2.14, 2.15, 2.15], "Sn": [2.47, 2.65]}, "largest_move_of_a_host_atom_Å": 0.18, "the_cell's_moment_μB": 0, "highest_filled_orbital": {"eV": -0.26, "percent_on_the_guest": 0}, "lowest_empty_orbital": {"eV": 0.99, "percent_on_the_guest": 1}}}}, "HSE06": {"moments_and_shares": "Hirshfeld's and Voronoi's, in our DFT code", "by_charge": {"+1": {"nearest_atoms_Å": {"O": [2.14, 2.14, 2.15, 2.16], "Sn": [2.46, 2.63]}, "largest_move_of_a_host_atom_Å": 0.18, "the_cell's_moment_μB": 0, "highest_filled_orbital": {"eV": -0.31, "percent_on_the_guest": 0}, "lowest_empty_orbital": {"eV": 1.38, "percent_on_the_guest": 2}}}}, "DD-RSH-CAM": {"moments_and_shares": "Hirshfeld's and Voronoi's, in our DFT code", "by_charge": {"+1": {"nearest_atoms_Å": {"O": [2.14, 2.14, 2.16, 2.16], "Sn": [2.46, 2.63]}, "largest_move_of_a_host_atom_Å": 0.18, "the_cell's_moment_μB": 0, "highest_filled_orbital": {"eV": -0.29, "percent_on_the_guest": 1}, "lowest_empty_orbital": {"eV": 1.63, "percent_on_the_guest": 2}}}}}, "structure": {"host": {"relaxed_in": "r²SCAN+rVV10", "relaxed_by": "our DFT code", "origin_choice": 2, "cell": {"a": 3.795, "c": 4.767}, "sites": [["Sn", "2c", 0.25, 0.25, 0.2403], ["O", "2a", 0.75, 0.25, 0]], "starting_structure": "a measured one from the Crystallography Open Database"}, "defect_in_r²SCAN+rVV10": {"supercell_vectors_Å": [[7.589, -3.795, 4.767], [3.795, 7.589, -4.767], [-3.795, 7.589, 4.767]], "the_16_nearest_atoms_from_the_guest_by_charge_Å": {"+1": [["O", 1.83, 0.01, -1.1], ["O", 0.0, -1.83, -1.1], ["O", -1.85, 0.01, -1.1], ["O", -0.01, 1.85, -1.1], ["Sn", -0.02, 0.01, -2.47], ["Sn", -0.01, 0.01, 2.65], ["Sn", 1.97, -1.95, 0.02], ["Sn", 1.96, 1.98, 0.02], ["Sn", -1.98, -1.96, 0.01], ["Sn", -1.97, 1.98, 0.02], ["O", 1.89, 0.01, 3.7], ["O", -0.01, -1.89, 3.71], ["O", -1.92, 0.01, 3.69], ["O", -0.01, 1.9, 3.71], ["O", 1.89, -3.8, -1.13], ["Sn", 3.76, 0.01, -2.29]]}}}, "notes": {"on all the methods": ["Charges from +1 to −1 were calculated, in a supercell of 48 atoms whose images lie 9.7 Å apart. There, at one mean-value k-point, away from Γ, VASP relaxed 18 defect structures with PBEsol, and then, with r²SCAN+rVV10, the best at each charge that the defect held. A relaxation stops, often at its first step in the second functional, once it is predicted to gain under 4 meV more in the first or 8 meV in the second (16 after its first step), and that gain is counted. One that runs out of steps may have up to 50 meV left. The size correction (after Kumagai and Oba) uses a static permittivity of 13 to 22 by axis. That permittivity may not be converged. Of the structures in PBEsol, 12 began from random places, at a charge of +1. Where PBEsol left other forms near the best there, the lowest few were relaxed in r²SCAN+rVV10 too. That stage found no clearly lower state that is counted.", "Only its likeliest places and some random ones were calculated, so a lower one may have been missed.", "A guest that takes a host atom's site, and leaves that atom between the others, can count as this defect too, but the search often misses such forms. The values aren't compared with those of the two as separate defects, which may cost less.", "With so narrow a gap in r²SCAN the bands are far from parabolic, so the band mass is rough, and so is a shallow level's depth.", "Only the nearest neighbours are listed, so longer bonds may be left out.", "Every value leaves out spin–orbit coupling.", "The host was relaxed with its symmetry kept. On a coarser k-mesh that both codes took, VASP's gap with the supercell's PAW files differs from our DFT code's in HSE06 by +0.017 eV (+6.2%), and in DD-RSH-CAM by +0.030 eV (+8.4%).", "DD-RSH-CAM's share of exact exchange comes from the electronic permittivity in r²SCAN, and wasn't made self-consistent. Fitted to the screening in the random-phase approximation on r²SCAN's bands, its inverse range is 1.30 Å⁻¹.", "The search can still miss a lower structure. In 91 settled defects of a random sample, twelve further random starting structures at each charge that they held lowered the least energy at some Fermi level by over 0.1 eV in 11, in r²SCAN's first supercell. The median of those falls was 0.4 eV (17% of the gap), and the largest 1.9 eV. Counting unstable charges too, 27 of 424 states fell by over 0.1 eV. This record's values include no such further random structures.", "To scale any error here, 0.1 eV is 37% of this crystal's gap in HSE06. The tests and other runs of ours that the methods' notes cite mostly used earlier builds of the programs."], "on r²SCAN+rVV10": ["Aligned by the mean electrostatic potential, HSE06's valence-band top lies 0.16 eV below r²SCAN+rVV10's, and its conduction-band bottom 0.08 eV above r²SCAN+rVV10's, whose gap is 0.03 eV with the supercell's settings. Since its bands meet or nearly do, r²SCAN+rVV10's edges needn't be the same states as HSE06's, so whatever rests on them is rough. Unless it is said below, a deep level stays put while those edges move, so its depth changes by that edge's shift.", "With r²SCAN+rVV10, VASP also relaxed the states that are stable or nearly so in a larger supercell, of 100 atoms whose images lie 12.3 Å apart, and corrected them likewise. That changed their energies by −0.02 eV at +1. In that cell they and the perfect crystal were last relaxed with four k-points in place of one, which by itself changed their energies by up to 0.01 eV. The results include those changes, while the structures are the first cell's. Any other charge takes the change of the nearest one that was repeated. Counting from the valence-band top, the first cell alone gave (+1/0) shallow, about 0.011 eV from the conduction-band bottom by a hydrogen-like model.", "The level (+1/0) is shallow: no deeper state of its electron was found by a search that began in PBEsol, and a hydrogen-like model with a calculated band mass of 0.28 free-electron masses binds it by roughly 0.011 eV.", "At a charge of +1, it has 4 O at 2.15 Å and 1 Sn at 2.47 Å.", "These energies put the crystal 40 meV per atom above its competing phases of other formulas, so it is taken as level with them, which narrows the chemical potentials' range or fixes them. From its element at 0 K, whatever else that would form, it costs 1.95 eV less.", "O₂ is taken as no richer than at 1000 K and 1 bar, and all else is at 0 K.", "The chemical potentials rest on energies at 0 K in r²SCAN+rVV10, by our DFT code, of the elements, the host and any competing phases, each relaxed within its symmetry and searched for lower magnetic states in small cells. Those phases were picked from lists of known and predicted crystals by earlier calculations and learned potentials' estimates, so one may have been missed. Unmeasured cells that seem to be only the host with a little of the guest weren't counted."], "on HSE06": ["Our DFT code then relaxed the perfect cell and two of the defect's structures in HSE06, on the same lattice but without dispersion forces. The perfect cell's atoms moved by up to 0.01 Å, which gained 0.05 eV, and the defect's structures were given the same moves beforehand. The valence-band top and the gap of 0.33 eV are HSE06's by our DFT code for the crystal's own cell, whose atoms were relaxed likewise, but on a k-mesh and with its symmetry kept. That widened the gap by 0.06 eV.", "At each structure's end our DFT code searched for a lower electronic state, with the net spin free. The atoms were held in that search, so it can miss a state that is lower only once they have moved. For the states that count it found none more than 0.03 eV lower.", "With r²SCAN+rVV10, VASP also relaxed the states that are stable or nearly so in a larger supercell, of 100 atoms whose images lie 12.3 Å apart, and corrected them likewise. That changed their energies by −0.02 eV at +1. In that cell they and the perfect crystal were last relaxed with four k-points in place of one, which by itself changed their energies by up to 0.01 eV. HSE06 wasn't run in that cell, and its energies at those charges are given the same changes. Any other charge takes the change of the nearest one that was repeated.", "As the Fermi level rises through the gap, the defect's charge goes from +1 to 0. (+1/0) is shallow: no deeper state of its electron was found, and a hydrogen-like model with a calculated band mass of 0.28 free-electron masses binds it by roughly 0.011 eV. No negative state was found to be stable in the gap.", "Counting from the valence-band top, the study from r²SCAN+rVV10's energies, in HSE06's gap of 0.27 eV on r²SCAN's structure, has (+1/0) shallow, about 0.011 eV from the conduction-band bottom by a hydrogen-like model.", "At a charge of +1, it has 4 O at 2.15 Å and 1 Sn at 2.46 Å.", "In HSE06 some of the charge is in a band at a charge of 0, so that state is left out.", "The defect's own relaxation in HSE06 gained 0.00 eV at +1.", "These further numbers aren't settled. A state at a charge of 0 isn't counted, since some of the charge is in a band. If it is counted, then by HSE06's own states, at +1 and 0, (+1/0) lies 0.77 eV inside the conduction band. The energy of so spread an electron depends on the cell. At its one k-point, the perfect crystal's lowest empty level lies 1.14 eV above the conduction-band bottom, and the electron gains up to 0.16 eV by exchange with itself.", "A shallow level's depth isn't the hybrid's own, since the model takes the mass and permittivity that the study in r²SCAN used."], "on DD-RSH-CAM": ["Our DFT code then relaxed the perfect cell and two of the defect's structures in DD-RSH-CAM, on the same lattice but without dispersion forces. The perfect cell's atoms moved by up to 0.03 Å, which gained 0.26 eV, and the defect's structures were given the same moves beforehand. The valence-band top and the gap of 0.56 eV are DD-RSH-CAM's by our DFT code for the crystal's own cell, whose atoms were relaxed likewise, but on a k-mesh and with its symmetry kept. That widened the gap by 0.20 eV. DD-RSH-CAM's share of exact exchange falls from 100% at short range to 13% at long range, which is the inverse of the crystal's electronic permittivity, and is half way between at 0.4 Å.", "At each structure's end our DFT code searched for a lower electronic state, with the net spin free. The atoms were held in that search, so it can miss a state that is lower only once they have moved. For the states that count it found none more than 0.03 eV lower.", "With r²SCAN+rVV10, VASP also relaxed the states that are stable or nearly so in a larger supercell, of 100 atoms whose images lie 12.3 Å apart, and corrected them likewise. That changed their energies by −0.02 eV at +1. In that cell they and the perfect crystal were last relaxed with four k-points in place of one, which by itself changed their energies by up to 0.01 eV. DD-RSH-CAM wasn't run in that cell, and its energies at those charges are given the same changes. Any other charge takes the change of the nearest one that was repeated.", "As the Fermi level rises through the gap, the defect's charge goes from +1 to 0. (+1/0) is shallow: no deeper state of its electron was found, and a hydrogen-like model with a calculated band mass of 0.28 free-electron masses binds it by roughly 0.011 eV. No negative state was found to be stable in the gap.", "Counting from the valence-band top, the study from r²SCAN+rVV10's energies, in HSE06's gap of 0.3 eV, has (+1/0) shallow, about 0.011 eV from the conduction-band bottom by a hydrogen-like model.", "At a charge of +1, it has 4 O at 2.15 Å and 1 Sn at 2.46 Å.", "In DD-RSH-CAM some of the charge is in a band at a charge of 0, so that state is left out.", "The defect's own relaxation in DD-RSH-CAM gained 0.01 eV at +1.", "These further numbers aren't settled. A state at a charge of 0 isn't counted, since some of the charge is in a band. If it is counted, then by DD-RSH-CAM's own states, at +1 and 0, (+1/0) lies 0.68 eV inside the conduction band. The energy of so spread an electron depends on the cell. At its one k-point, the perfect crystal's lowest empty level lies 1.17 eV above the conduction-band bottom, and the electron gains up to 0.26 eV by exchange with itself.", "A shallow level's depth isn't the hybrid's own, since the model takes the mass and permittivity that the study in r²SCAN used. In our tests on oxides of Zn, Cd or main-group metals, DD-RSH-CAM's gap was usually wider than the measured one, in nine of them by 0.7 eV on average. So this gap may be too wide, and levels may lie nearer one edge or both than is given."]}, "run_times": ["HSE06 single point, with a search for lower states, in our DFT code (48 atoms): 192 s on 8 vCPUs (AMD EPYC).", "HSE06 relaxation, with a search for lower states, in our DFT code, 3 runs (48 to 49 atoms): 207 to 1,137 s each on 8 vCPUs (Intel Xeon).", "HSE06 band edges of the host in our DFT code (4 atoms): 5 s on 16 vCPUs (AMD EPYC).", "HSE06 relaxation of the host's own cell in our DFT code (4 atoms): 30 s on 8 vCPUs (Intel Xeon).", "HSE06 band edges of the host in our DFT code (4 atoms): 15 s on 8 vCPUs (AMD EPYC).", "DD-RSH-CAM single point, with a search for lower states, in our DFT code (48 atoms): 278 s on 8 vCPUs (AMD EPYC).", "DD-RSH-CAM relaxation, with a search for lower states, in our DFT code, 3 runs (48 to 49 atoms): 220 to 1,385 s each on 8 vCPUs (Intel Xeon).", "DD-RSH-CAM band edges of the host in our DFT code (4 atoms): 12 s on 16 vCPUs (AMD EPYC).", "DD-RSH-CAM relaxation of the host's own cell in our DFT code (4 atoms): 20 s on 8 vCPUs (AMD EPYC).", "DD-RSH-CAM band edges of the host in our DFT code (4 atoms): 45 s on 8 vCPUs (Intel Xeon).", "HSE06 single point of a reference in our DFT code (1 atoms): 10 s on 8 vCPUs (AMD EPYC).", "r²SCAN+rVV10 single point, with a search for lower states, in our DFT code, 2 runs (48 to 49 atoms): 53 to 70 s each on 8 vCPUs (Intel Xeon).", "r²SCAN+rVV10 single point of a reference in our DFT code (1 atoms): 5 s on 8 vCPUs (Intel Xeon)."]}